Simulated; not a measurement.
{"step": "the O vacancy + H₂ → 2 H on its cations", "site": "a vacancy of O", "place": "1.0 Å into the amorphous Al₂O₃ from interface 2, β-Ga₂O₃(-201) over amorphous Al₂O₃", "stack": "amorphous Al₂O₃ on β-Ga₂O₃(-201)", "series": ["the reactions of one O vacancy (at O229, a vacancy of O) in a stack of amorphous Al₂O₃ on β-Ga₂O₃(-201), by the reagent"], "model": "The clean cell has 270 atoms and is 10.6 × 10.6 Å in the plane. It repeats 14 Å of β-Ga₂O₃ and 11 Å of amorphous Al₂O₃, with no vacuum. The periodic stack has 14 Å of β-Ga₂O₃(-201), at its own lattice, and 11 Å of amorphous Al₂O₃, with two abrupt interfaces and no hydrogen. The glass was melted and quenched between the crystal's faces, with springs to keep the crystal whole, on the learned potential NEP89, and then annealed on the learned potential PET-MAD, while a restraint kept the layers from polarising along the normal. This one was chosen from 8 that r²SCAN relaxed, by their energies, gaps, built-in fields and odd coordinations. r²SCAN aged it by keeping whichever of 350 local disturbances lowered it, and relaxed its atoms and its period. It keeps a mean in-plane tension of 4 GPa, the interfaces' own included. It is one model of many possible local structures. The Al₂O₃ has partly ordered, following the crystal, with its O in five planes, so it is no true glass, though its band edges are taken as the glass's.", "method": "Plane-wave PAW DFT in our DFT code, with waves that fade out about a cutoff of 510 eV and end at 561, the one k-point (¼, ¼, ¼) and 0.01 eV of Gaussian smearing. A model of springs sketched routes for this step, with its possible partners and the sides from which they meet. A learned potential followed those, and proposed 2 routes. The meta-GGA r²SCAN took a single point at each one's top, and relaxed the ends of the lowest 1, with all atoms free in a fixed lattice. It ran a climbing-image nudged elastic band of five inner images on 1 of them. That path dipped under an end, so it was run again from the dip. The screened hybrid HSE06 then relaxed that route's ends and band again. The values in the double range-separated hybrid HISS are single points on HSE06's structures. The values in r²SCAN+rVV10 and the GGA RPBE are single points on r²SCAN's structures. The periodic images of each stage's fitted dipole are removed by this study's own model of layered dielectrics. Every functional's start, top and end were solved with a search for lower electronic states. This is one step at one site of one model, and another mechanism can be lower. The energies have no vibrations, tunnelling or temperature.", "known_errors": "Against 10 measured activation energies of H₂'s reaction with dangling bonds and of the H's loss, with zero-point terms, HSE06 was 0.35 eV off on average (16% of their size). That missed our marks, but beat predicting no change between like cases. The others' mean misses were: HISS 0.36 eV (17%), r²SCAN 0.39 eV (18%). At the Si and Ge of a channel, its barriers counted from H₂ in the gas were on average 0.33 eV too low (21%), and its energies to free an H atom 0.48 eV too high (18%). Some of the measured barriers count from H₂ dissolved in the oxide, which could move that first error by 0.1 eV (6%) either way. Those are all in Si, SiGe, SiC or SiO₂, and no other material's, passivant's or step's energy was checked. In 162 cases drawn at random, a wider search from another seed found a top over 0.1 eV lower in r²SCAN for 11, by up to 1.05 eV (65% of its barrier). In 124 cases, VASP's r²SCAN barrier on the same structures differed by 0.01 eV on average (0.9%). A site alone was relaxed once from the clean stack's structure, with no search for lower forms. ", "conventions": "The reaction energy is the end's less the start's. Each is this route's own local minimum, with the reactants or the products side by side, and their lowest form can lie well under it. Atoms keep their numbers in the clean stack, but for added ones and the site's own H, which follow those, and z runs across the layers. Each near atom is given in one periodic image, so a bond may cross the cell's edge. An IAO charge is an atom's charge in our DFT code's intrinsic atomic orbitals.", "bonds_in_HSE06": {"broken": ["Ga4–O199", "Ga4–O235", "Al185–Al192", "H271–H272"], "formed": ["Ga4–H271", "Ga5–O235", "O138–Al192", "Al185–H272"]}, "barrier_eV": {"HSE06": 1.07, "HISS": 1.19, "r²SCAN": 0.92, "r²SCAN+rVV10": 0.91, "RPBE": 0.98}, "reverse_barrier_eV": {"HSE06": 2.89, "HISS": 3.22, "r²SCAN": 2.8, "r²SCAN+rVV10": 2.76, "RPBE": 2.52}, "reaction_energy_eV": {"HSE06": -1.82, "HISS": -2.03, "r²SCAN": -1.87, "r²SCAN+rVV10": -1.84, "RPBE": -1.55}, "eV over the neutral site alone and H₂ in the gas": {"start": {"HSE06": 0.51, "HISS": 0.46, "r²SCAN": 0.42, "r²SCAN+rVV10": 0.29, "RPBE": 0.84}, "top": {"HSE06": 1.58, "HISS": 1.65, "r²SCAN": 1.34, "r²SCAN+rVV10": 1.2, "RPBE": 1.82}, "end": {"HSE06": -1.31, "HISS": -1.57, "r²SCAN": -1.46, "r²SCAN+rVV10": -1.56, "RPBE": -0.71}}, "agreement_of_the_functionals": {"spread_of_the_barrier": "0.28 eV, or 26% of HSE06's barrier", "all_give_the_reaction_energy_one_sign": true}, "paths": {"HSE06": {"distance_along_it_angstrom": [0.0, 0.49, 1.08, 1.97, 2.76, 3.81, 4.97], "uncorrected_energy_eV": [0.0, 0.05, 0.13, 0.47, 1.06, -1.06, -1.83], "lengths_angstrom": {"Ga4–O199": [2.14, 2.13, 2.16, 2.22, 2.31, 2.39, 2.48], "Ga4–O235": [2.13, 2.14, 2.12, 2.11, 2.2, 2.33, 2.6], "Ga4–H271": [2.38, 2.64, 2.45, 2.29, 1.97, 1.59, 1.57], "Ga5–O235": [2.54, 2.54, 2.56, 2.55, 2.49, 2.43, 2.2], "O138–Al192": [2.6, 2.59, 2.4, 2.12, 1.88, 1.83, 1.88], "Al151–H271": [3.33, 3.11, 3.01, 2.82, 2.8, 3.08, 3.47], "Al185–Al192": [2.69, 2.69, 2.71, 2.8, 3.19, 3.36, 3.23], "Al185–H271": [3.26, 3.12, 3.0, 2.89, 2.9, 3.42, 4.11], "Al185–H272": [3.17, 2.91, 2.77, 2.41, 2.09, 1.72, 1.74], "Al192–H272": [4.33, 4.06, 3.84, 3.49, 3.47, 2.87, 2.13], "H271–H272": [0.75, 0.74, 0.74, 0.75, 0.98, 2.31, 3.58]}}, "r²SCAN": {"distance_along_it_angstrom": [0.0, 1.03, 1.85, 2.76, 4.03, 5.19, 6.25], "uncorrected_energy_eV": [0.0, 0.04, 0.05, 0.2, 0.92, -1.29, -1.88], "lengths_angstrom": {"Ga4–O199": [2.13, 2.13, 2.12, 2.17, 2.28, 2.37, 2.43], "Ga4–O235": [2.14, 2.13, 2.14, 2.12, 2.21, 2.34, 2.54], "Ga4–H271": [2.38, 2.73, 2.67, 2.38, 1.97, 1.58, 1.57], "Ga5–O235": [2.53, 2.54, 2.54, 2.55, 2.48, 2.41, 2.22], "O138–Al192": [2.57, 2.58, 2.57, 2.25, 1.88, 1.84, 1.89], "Al151–H271": [3.33, 2.7, 3.11, 2.94, 2.8, 3.08, 3.43], "Al185–Al192": [2.7, 2.69, 2.7, 2.74, 3.18, 3.37, 3.23], "Al185–H271": [3.23, 3.08, 3.12, 2.99, 2.9, 3.44, 4.03], "Al185–H272": [3.15, 3.03, 2.93, 2.68, 2.11, 1.72, 1.75], "Al192–H272": [4.32, 4.51, 4.1, 3.77, 3.49, 2.78, 2.11], "H271–H272": [0.75, 0.74, 0.74, 0.74, 0.96, 2.43, 3.54]}}}, "hydrogen's_vibrations_in_r²SCAN": {"moving_atoms_with_all_others_held": ["H271", "H272"], "harmonic_modes_per_cm": {"start": [350, 407, 538, 646, 756, 4287], "top": [349, 773, 891, 1128, 1240, 1262], "end": [762, 871, 915, 1122, 1378, 1906], "H₂ in the gas": [4437]}, "note": "The top's unstable mode needs atoms that are held here, so it isn't among these, and the top's zero-point term keeps a mode too many.", "zero_point_energy_to_add_eV": {"barrier": {"H": -0.083, "D": -0.059}, "top_over_H₂_in_the_gas": {"H": 0.07, "D": 0.05}, "reverse_barrier": {"H": -0.081, "D": -0.058}, "reaction_energy": {"H": -0.002, "D": -0.001}}}, "rates": {"about": "Estimates as (kT/h) exp(−barrier/kT), with any zero-point term above, and with no entropy or tunnelling. They are for atoms that already lie as at that end, so the supply of a reactant isn't in them. A barrier under 0.15 eV has none, nor has a path with no top between its ends, or an end that is held or that lies over a dip. The isotope ratio is from the harmonic partition functions of the modes above. An error of 0.1 eV is a factor of 18 at 125 °C, and of 6 at 400 °C.", "forward at 125 °C": {"log10_per_second": {"HSE06": 0.4, "HISS": -1.1, "r²SCAN": 2.3, "r²SCAN+rVV10": 2.5, "RPBE": 1.6}, "spread_in_decades": 3.6, "rate_over_that_with_D_for_every_moving_H": 2.6}, "forward at 400 °C": {"log10_per_second": {"HSE06": 5.8, "HISS": 4.9, "r²SCAN": 6.9, "r²SCAN+rVV10": 7.0, "RPBE": 6.4}, "spread_in_decades": 2.1, "rate_over_that_with_D_for_every_moving_H": 1.9}, "reverse at 125 °C": {"log10_per_second": {"HSE06": -22.6, "HISS": -26.8, "r²SCAN": -21.5, "r²SCAN+rVV10": -21.0, "RPBE": -18.0}, "spread_in_decades": 8.8, "rate_over_that_with_D_for_every_moving_H": 1.7}, "reverse at 400 °C": {"log10_per_second": {"HSE06": -7.9, "HISS": -10.4, "r²SCAN": -7.2, "r²SCAN+rVV10": -6.9, "RPBE": -5.1}, "spread_in_decades": 5.3, "rate_over_that_with_D_for_every_moving_H": 1.3}}, "electrons_in_HSE06": {"gap of β-Ga₂O₃, eV": 4.19, "start": {"iao_charges": {"H271": 0.06, "H272": 0.01, "Al185": 1.02, "Al192": 0.98, "Al151": 1.15}, "localised orbitals over the valence edge of β-Ga₂O₃": [{"eV": 2.43, "spin": "both", "filling": 1.0, "largest_shares": {"Al192": 0.25, "Al185": 0.21, "Al151": 0.13, "O267": 0.07}}]}, "top": {"iao_charges": {"H271": -0.12, "H272": 0.03, "Al185": 0.98, "Al192": 1.26, "Al151": 1.15}, "localised orbitals over the valence edge of β-Ga₂O₃": [{"eV": 3.24, "spin": "both", "filling": 1.0, "largest_shares": {"Al185": 0.16, "H272": 0.16, "H271": 0.16, "Al151": 0.08}}]}, "end": {"iao_charges": {"H271": -0.18, "H272": -0.26, "Al185": 1.22, "Al192": 1.3, "Al151": 1.3}, "localised orbitals over the valence edge of β-Ga₂O₃": [{"eV": 1.02, "spin": "both", "filling": 1.0, "largest_shares": {"H271": 0.34, "O199": 0.1, "O141": 0.1, "O142": 0.1}}]}}, "ends_in_HSE06": {"start": [{"atom": "H271", "bonds_angstrom": {"H272": 0.749}}, {"atom": "H272", "bonds_angstrom": {"H271": 0.749}}, {"atom": "Al185", "bonds_angstrom": {"O208": 1.883, "O127": 1.919, "O254": 1.945, "O135": 2.078, "Al192": 2.691}}, {"atom": "Al192", "bonds_angstrom": {"O267": 1.836, "O122": 1.842, "O236": 1.844, "Al185": 2.691}, "bond_angles_degrees": [82.3, 90.8, 100.2, 105.7, 133.8, 152.9]}, {"atom": "Al151", "bonds_angstrom": {"O208": 1.804, "O257": 1.821, "O218": 1.825, "O259": 1.87}, "bond_angles_degrees": [82.6, 85.6, 101.8, 115.6, 120.7, 123.7]}], "end": [{"atom": "H271", "bonds_angstrom": {"Ga4": 1.569}}, {"atom": "H272", "bonds_angstrom": {"Al185": 1.74}}, {"atom": "Al185", "bonds_angstrom": {"H272": 1.74, "O127": 1.888, "O208": 1.891, "O254": 1.911, "O135": 2.027}}, {"atom": "Al192", "bonds_angstrom": {"O236": 1.791, "O267": 1.793, "O122": 1.813, "O138": 1.879}, "bond_angles_degrees": [88.8, 88.9, 107.9, 110.9, 111.5, 139.1]}, {"atom": "Al151", "bonds_angstrom": {"O208": 1.784, "O218": 1.789, "O257": 1.798, "O259": 1.836}, "bond_angles_degrees": [84.5, 88.2, 107.6, 116.5, 120.3, 122.0]}]}, "near_atoms_in_HSE06_angstrom": {"start": {"H272": [0.24, 1.35, -0.48], "H271": [0.64, 1.76, 0.0], "Al185": [1.71, -1.28, 0.52], "Al151": [0.58, -0.99, -1.87], "O218": [-0.78, 0.23, -1.87], "O127": [1.18, -0.1, 1.94], "O208": [2.12, -0.44, -1.11], "O142": [-1.63, 0.77, 1.62], "Ga4": [-1.33, 2.59, 1.05], "Al198": [-2.4, 0.68, -1.43], "O122": [-1.1, -2.17, 1.96], "O141": [0.42, 2.91, 1.69], "Al192": [-0.48, -2.83, 0.36], "O235": [-2.83, 2.05, -0.37], "Al168": [0.0, 1.18, -3.26], "O245": [1.37, 2.14, -2.53], "Ga5": [-3.32, 0.16, 1.25], "O257": [0.35, -2.64, -2.6], "O135": [1.64, -2.67, 2.06], "O259": [0.79, -0.4, -3.63], "O254": [3.23, -2.42, 0.1], "O267": [0.76, -4.11, -0.09], "Al158": [0.44, 3.53, -1.73], "O247": [-0.96, 2.72, -2.75], "O236": [-1.97, -3.49, -0.51], "Ga7": [2.24, -1.19, 3.26], "O199": [-0.77, 4.08, -0.37], "O214": [1.87, 3.91, -0.57], "O139": [3.82, -0.7, 2.26], "Al164": [0.17, -2.05, -4.33], "O138": [-0.56, -4.82, 2.03]}, "top, those over 0.1 Å from the start": {"H272": [0.0, 0.0, 0.0], "H271": [-0.28, 0.94, 0.05], "Al185": [1.67, -1.16, 0.49], "Al151": [0.62, -0.82, -1.94], "O218": [-0.86, 0.23, -2.1], "O208": [2.19, -0.4, -1.17], "O142": [-1.78, 0.71, 1.87], "Ga4": [-1.24, 2.35, 1.02], "Al192": [-0.66, -3.34, 0.68], "O235": [-2.92, 1.97, -0.36], "Al168": [-0.02, 1.26, -3.34], "O257": [0.36, -2.5, -2.59], "O259": [0.84, -0.29, -3.72], "O267": [0.83, -3.92, -0.11], "O247": [-0.94, 2.81, -2.82], "O236": [-2.0, -3.59, -0.48], "O138": [-0.57, -4.78, 1.88]}, "end, those over 0.1 Å from the start": {"H272": [0.27, -1.59, -0.14], "H271": [-0.75, 1.83, -0.32], "Al185": [1.81, -1.25, 0.6], "Al151": [0.66, -0.89, -1.95], "O142": [-1.75, 0.7, 1.8], "Ga4": [-1.17, 2.38, 1.09], "O141": [0.49, 2.92, 1.77], "Al192": [-0.64, -3.34, 0.66], "O235": [-3.26, 1.81, -0.36], "Ga5": [-3.39, 0.21, 1.14], "O257": [0.39, -2.55, -2.58], "O259": [0.85, -0.32, -3.69], "O267": [0.84, -4.0, -0.1], "O199": [-0.68, 4.3, -0.4], "O138": [-0.57, -4.74, 1.92]}}, "run_times": ["r²SCAN relaxation in our DFT code (270 atoms): 60 s on 16 vCPUs (AMD EPYC).", "r²SCAN single point with a search for lower states in our DFT code, 5 runs (269 to 271 atoms): 108 to 662 s each on 16 vCPUs (AMD EPYC, AMD EPYC 9755, Intel Xeon).", "sketches of the reaction's routes from a model of springs: 5 s on 2 vCPUs (AMD EPYC).", "searches for saddles and their ends with a learned potential, and not DFT (271 atoms): 52 s on one shared H100.", "r²SCAN single point in our DFT code, 2 runs (271 atoms): 62 to 90 s each on 16 vCPUs (AMD EPYC, Intel Xeon).", "r²SCAN relaxation of a reaction's end in our DFT code, 5 runs (269 to 271 atoms): 37 to 326 s each on 16 vCPUs (AMD EPYC, Intel Xeon, Intel Xeon 6975P-C).", "r²SCAN elastic band in our DFT code, 2 runs (271 atoms): 1,001 to 1,004 s each on 16 vCPUs (AMD EPYC).", "HSE06 relaxation in our DFT code (270 atoms): 278 s on 16 vCPUs (AMD EPYC).", "HSE06 single point with a search for lower states in our DFT code, 5 runs (269 to 271 atoms): 558 to 1,214 s each on 32 vCPUs (AMD EPYC, Intel Xeon).", "HSE06 relaxation of a reaction's end in our DFT code, 3 runs (269 to 271 atoms): 485 to 646 s each on 16 vCPUs (AMD EPYC, AMD EPYC 9755, Intel Xeon).", "HSE06 elastic band in our DFT code (271 atoms): 2,558 s on 32 vCPUs (AMD EPYC).", "HISS single point with a search for lower states in our DFT code, 5 runs (269 to 271 atoms): 708 to 1,056 s each on 32 vCPUs (AMD EPYC).", "RPBE single point with a search for lower states in our DFT code, 5 runs (269 to 271 atoms): 82 to 372 s each on 16 vCPUs (AMD EPYC, Intel Xeon).", "r²SCAN+rVV10 single point with a search for lower states in our DFT code, 5 runs (269 to 271 atoms): 126 to 375 s each on 16 vCPUs (AMD EPYC, Intel Xeon).", "r²SCAN displacements of hydrogen in our DFT code, 3 runs (271 atoms): 243 to 443 s each on 16 vCPUs (AMD EPYC, Intel Xeon 6975P-C)."]}